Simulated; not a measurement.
{"formula": "Sr2CuO2Br2", "space_group": "I4/mmm", "property": "relaxed structure and ground state", "method": {"name": "r²SCANh", "program": "dft", "in_general": "The crystal is relaxed with density functional theory in a plane-wave PAW code, using r²SCANh, a hybrid of r²SCAN with a tenth of exact exchange, with spin. DFT starts from a learned potential's guess (PET-MAD or PET-OMat) where that lies near the starting structure, and from the starting structure too where the guess goes far. A few collinear magnetic orders are tried wherever a moment survives, and the relaxation keeps the starting symmetry unless such an order lowers it. All this is at 0 K, for perfectly ordered crystals, without zero-point energy, spin–orbit coupling, a Hubbard U or long-range dispersion forces. Here r²SCAN relaxes each crystal first and searches its magnetic orders. r²SCANh then relaxes it again on a coarser k-mesh, and its energy is corrected to the usual mesh by the change that r²SCAN shows between the two. That leaves an error of about 2 meV per atom in an insulator, and up to 20 in a metal. Where both functionals give a crystal no moments and a gap of over 0.15 eV, and r²SCAN shows that the coarser mesh displaces its structure, that is corrected in the same way."}, "values": {"volume_Å3_per_atom": 20.25, "density_g_per_cm3": 5.05, "formation_energy_eV_per_atom": -2.224, "band_gap_eV": 1.99, "least_direct_gap_eV": 2.62, "magnetic_order": "antiferromagnetic", "net_spin_moment_μB_per_formula_unit": 0.0, "largest_atomic_spin_moment_μB": 0.62}, "structure": {"cell": {"a": 3.971, "c": 17.977}, "sites": [["Sr", "4e", 0, 0, 0.4073], ["Cu", "2a", 0, 0, 0], ["O", "4c", 0, 0.5, 0], ["Br", "4e", 0, 0, 0.1723]], "relaxed_in": "r²SCANh", "starting_structure": "a calculated one from the Materials Project", "before_relaxation": {"space_group": "I4/mmm", "cell": {"a": 3.994, "c": 18.932}, "sites": [["Sr", "4e", 0, 0, 0.4101], ["Cu", "2a", 0, 0, 0], ["O", "4c", 0, 0.5, 0], ["Br", "4e", 0, 0, 0.1679]]}}, "notes_on_the_results": {"notes": ["Relaxed Sr₂CuO₂Br₂: space group I4/mmm, 7 atoms in the primitive cell, 20.25 Å³ per atom, 5.05 g/cm³", "Neighbours: Sr has 4 O at 2.59 Å and 4 Br at 3.15 Å [SrO₄Br₄ square antiprism]. Cu has 4 O at 1.99 Å and 2 Br at 3.10 Å [CuO₄Br₂ octahedron, uneven bonds]. O has 2 Cu at 1.99 Å (180° apart) and 4 Sr at 2.59 Å. Br has 1 Cu at 3.10 Å and 4 Sr at 3.15 Å. The shortest Sr–Cu distance is 3.27 Å, Sr–Sr 3.33 Å and Cu–Cu 3.97 Å.", "The strongest bonds, judged by their lengths, form layers, and the shortest contact between those is Br–Br at 3.96 Å.", "Formation energy: −2.224 eV per atom, from fcc Sr (space group Fm-3m, ferromagnetic in the lowest state that our search found in r²SCANh, unlike the real metal; the moments lower it by about 15 meV per atom), fcc Cu (space group Fm-3m), O₂ molecules and solid Br₂ (space group Cmce).", "Magnetism: antiferromagnetic, with no net moment. Spins are opposed in all of the Cu–Cu pairs at 3.97 Å and in none at 5.62 Å. The spins form alternating (110) layers, 2.8 Å apart. The pairs that O bridges at over 140° are Cu–O–Cu at 3.97 Å (180°), all opposed. The moments within atomic spheres, whose radii are about 0.4 of each atom's shortest bond and so grow with it, are Cu ±0.62 μB. r²SCAN searched the magnetic orders from five collinear starts, and its best with opposed spins was then relaxed in r²SCANh, as were parallel spins. In r²SCANh it lies 233 meV per Cu below them. Only one of the two has a gap, so they may differ in the state of their orbitals and not just in the coupling of their spins. Their moments differ in size, with 0.34 μB on an atom of Cu for parallel spins and 0.62 for opposed, so they may differ in their spin state too. So that difference isn't given as the energy between orders. In r²SCAN itself, the best order with opposed spins lies 78 meV per Cu below parallel spins. The parallel state has little or no gap there.", "r²SCAN had relaxed the crystal to 20.32 Å³ per atom.", "Band gap (r²SCANh): 1.99 eV, indirect. The least direct gap is 2.62 eV. That is in the zone of the magnetic cell, which is twice as large as the crystal's primitive cell and folds its bands. On this structure r²SCAN's gap is 0.57 eV, and its least direct gap is 1.16 eV."]}, "run_times": {"this_calculation": ["r²SCAN single point, 8 runs: from 3 s (7 atoms, 128 k-points, light settings) to 27 s (14 atoms, 32 k-points, spin-polarised) on 4 vCPUs (AMD EPYC), summing to 2.2 min.", "r²SCAN single point, 6 runs (14 atoms, spin-polarised): from 15 s (189 k-points) to 60 s (100 k-points, light settings) on 16 vCPUs, summing to 3.1 min.", "r²SCAN relaxation, 5 runs (spin-polarised): from 32 s (7 atoms, 400 k-points, 8 steps) to 3.4 min (7 atoms, 675 k-points, 7 steps) on 16 vCPUs, summing to 8.1 min.", "r²SCAN relaxation, with its SCF unconverged, 3 runs (7 atoms, spin-polarised): from 26 s (400 k-points) to 78 s (675 k-points) on 16 vCPUs (AMD EPYC), summing to 2.5 min.", "r²SCANh single point, 8 runs: from 60 s (14 atoms, 24 k-points, spin-polarised) to 3.7 min (7 atoms, 64 k-points) on 16 vCPUs, summing to 19 min.", "PBEsol+U single point, 4 runs: from 2 s (7 atoms, 25 k-points) to 10 s (14 atoms, 15 k-points, spin-polarised) on 4 vCPUs (AMD EPYC), summing to 28 s.", "PBEsol+U search for the lowest filling of the orbitals (14 atoms, 15 k-points, spin-polarised, light settings): 4 s on 4 vCPUs (AMD EPYC).", "r²SCANh single point, with its SCF unconverged, 2 runs (14 atoms, 32 k-points, spin-polarised): 90 s to 3.0 min each on 16 vCPUs.", "r²SCANh relaxation, 2 runs (14 atoms, 32 k-points, spin-polarised, 5 steps): 7.9 to 11 min each on 16 vCPUs.", "r²SCAN single point with band energies, 2 runs (14 atoms, 189 k-points, spin-polarised): 19 s (bands at 40 k-points) and 26 s (bands at 101 k-points) on 16 vCPUs (AMD EPYC).", "r²SCANh single point with band energies (14 atoms, 24 k-points, bands at 4 k-points, spin-polarised): 1.9 min on 16 vCPUs (Intel Xeon).", "Together these used 16 vCPU-hours."]}}